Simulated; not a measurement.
{"formula": "C20H10Br2O5", "space_group": "Cc", "property": "electric field gradients and quadrupole couplings", "method": {"name": "r²SCAN+rVV10", "program": "dft", "known_error": "In our tests on 74 crystals, 83 quadrupole couplings of various elements lay typically 10% from the measured ones, and within 25% four times in five, though small ones can be far off."}, "notes": ["The gradients are for atoms at rest. Vzz is the tensor's principal value of largest size. A coupling is the size of eQVzz/h, for the isotope's tabulated quadrupole moment Q (Stone, IAEA, INDC(NDS)-0833, 2021). A site's number counts its element's sites in the structure's order.", "Our tests had no ²H. Where water or a CH₃, NH₃ or NH₄ group turns, a measured coupling is an average, and can be far smaller.", "The remaining notes are on the crystal's structure and ground state.", "In a crystal of molecules, the gap in r²SCAN+rVV10 was typically 35 to 45% narrower than by G₀W₀ in our tests."], "caution": "Some of these results are doubtful; see the notes after them.", "values": {"sites": {"C1": {"Vzz_1e21_V_per_m2": 3.31, "asymmetry": 0.82}, "C2": {"Vzz_1e21_V_per_m2": -1.09, "asymmetry": 0.95}, "C3": {"Vzz_1e21_V_per_m2": 1.12, "asymmetry": 0.87}, "C4": {"Vzz_1e21_V_per_m2": 1.12, "asymmetry": 0.88}, "C5": {"Vzz_1e21_V_per_m2": 2.84, "asymmetry": 0.6}, "C6": {"Vzz_1e21_V_per_m2": 3.08, "asymmetry": 0.53}, "C7": {"Vzz_1e21_V_per_m2": 1.21, "asymmetry": 0.85}, "C8": {"Vzz_1e21_V_per_m2": -1.1, "asymmetry": 0.96}, "C9": {"Vzz_1e21_V_per_m2": 3.15, "asymmetry": 0.91}, "C10": {"Vzz_1e21_V_per_m2": 3.25, "asymmetry": 0.67}, "C11": {"Vzz_1e21_V_per_m2": 1.13, "asymmetry": 0.86}, "C12": {"Vzz_1e21_V_per_m2": 3.32, "asymmetry": 0.7}, "C13": {"Vzz_1e21_V_per_m2": 3.14, "asymmetry": 0.95}, "C14": {"Vzz_1e21_V_per_m2": 3.21, "asymmetry": 0.97}, "C15": {"Vzz_1e21_V_per_m2": 3.32, "asymmetry": 0.79}, "C16": {"Vzz_1e21_V_per_m2": 1.1, "asymmetry": 0.9}, "C17": {"Vzz_1e21_V_per_m2": 1.26, "asymmetry": 0.74}, "C18": {"Vzz_1e21_V_per_m2": 3.23, "asymmetry": 0.87}, "C19": {"Vzz_1e21_V_per_m2": 3.26, "asymmetry": 0.85}, "C20": {"Vzz_1e21_V_per_m2": 3.2, "asymmetry": 0.85}, "H1": {"Vzz_1e21_V_per_m2": 2.96, "asymmetry": 0.1, "isotope": "2H", "quadrupole_coupling_size_MHz": 0.204, "highest_NQR_line_MHz": 0.159}, "H2": {"Vzz_1e21_V_per_m2": 2.92, "asymmetry": 0.11, "isotope": "2H", "quadrupole_coupling_size_MHz": 0.202, "highest_NQR_line_MHz": 0.157}, "H3": {"Vzz_1e21_V_per_m2": 2.95, "asymmetry": 0.12, "isotope": "2H", "quadrupole_coupling_size_MHz": 0.204, "highest_NQR_line_MHz": 0.159}, "H4": {"Vzz_1e21_V_per_m2": 3.03, "asymmetry": 0.11, "isotope": "2H", "quadrupole_coupling_size_MHz": 0.21, "highest_NQR_line_MHz": 0.163}, "H5": {"Vzz_1e21_V_per_m2": 2.99, "asymmetry": 0.12, "isotope": "2H", "quadrupole_coupling_size_MHz": 0.207, "highest_NQR_line_MHz": 0.161}, "H6": {"Vzz_1e21_V_per_m2": 2.93, "asymmetry": 0.13, "isotope": "2H", "quadrupole_coupling_size_MHz": 0.203, "highest_NQR_line_MHz": 0.158}, "H7": {"Vzz_1e21_V_per_m2": 2.96, "asymmetry": 0.11, "isotope": "2H", "quadrupole_coupling_size_MHz": 0.205, "highest_NQR_line_MHz": 0.159}, "H8": {"Vzz_1e21_V_per_m2": 3.02, "asymmetry": 0.11, "isotope": "2H", "quadrupole_coupling_size_MHz": 0.209, "highest_NQR_line_MHz": 0.162}, "H9": {"Vzz_1e21_V_per_m2": 2.94, "asymmetry": 0.11, "isotope": "2H", "quadrupole_coupling_size_MHz": 0.203, "highest_NQR_line_MHz": 0.158}, "H10": {"Vzz_1e21_V_per_m2": 2.97, "asymmetry": 0.12, "isotope": "2H", "quadrupole_coupling_size_MHz": 0.205, "highest_NQR_line_MHz": 0.16}, "O1": {"Vzz_1e21_V_per_m2": 13.4, "asymmetry": 0.14, "isotope": "17O", "quadrupole_coupling_size_MHz": 8.29, "highest_NQR_line_MHz": 2.48}, "O2": {"Vzz_1e21_V_per_m2": 13.4, "asymmetry": 0.1, "isotope": "17O", "quadrupole_coupling_size_MHz": 8.27, "highest_NQR_line_MHz": 2.48}, "O3": {"Vzz_1e21_V_per_m2": 13.3, "asymmetry": 0.14, "isotope": "17O", "quadrupole_coupling_size_MHz": 8.25, "highest_NQR_line_MHz": 2.46}, "O4": {"Vzz_1e21_V_per_m2": 13.3, "asymmetry": 0.05, "isotope": "17O", "quadrupole_coupling_size_MHz": 8.22, "highest_NQR_line_MHz": 2.46}, "O5": {"Vzz_1e21_V_per_m2": 13.3, "asymmetry": 0.09, "isotope": "17O", "quadrupole_coupling_size_MHz": 8.21, "highest_NQR_line_MHz": 2.46}, "Br1": {"Vzz_1e21_V_per_m2": 78.6, "asymmetry": 0.03, "Vzz_axis": "towards a neighbouring C", "isotope": "79Br", "quadrupole_coupling_size_MHz": 586, "highest_NQR_line_MHz": 293}, "Br2": {"Vzz_1e21_V_per_m2": 77.9, "asymmetry": 0.04, "Vzz_axis": "towards a neighbouring C", "isotope": "79Br", "quadrupole_coupling_size_MHz": 582, "highest_NQR_line_MHz": 291}}}, "structure": {"cell": {"a": 7.705, "b": 15.893, "c": 13.757, "beta": 99.14}, "sites": [["C", "4a", 0, 0.0065, 0], ["C", "4a", 0.0339, 0.4637, 0.0392], ["C", "4a", 0.0355, 0.4211, 0.9463], ["C", "4a", 0.037, 0.3565, 0.1832], ["C", "4a", 0.055, 0.0712, 0.4776], ["C", "4a", 0.0695, 0.2831, 0.849], ["C", "4a", 0.0938, 0.4319, 0.1382], ["C", "4a", 0.1036, 0.3379, 0.9327], ["C", "4a", 0.1357, 0.3523, 0.2744], ["C", "4a", 0.1474, 0.0468, 0.6356], ["C", "4a", 0.1523, 0.1071, 0.5654], ["C", "4a", 0.1614, 0.2109, 0.8704], ["C", "4a", 0.1825, 0.2631, 0.5381], ["C", "4a", 0.2214, 0.4662, 0.2063], ["C", "4a", 0.2184, 0.2934, 0.9993], ["C", "4a", 0.2418, 0.1876, 0.5772], ["C", "4a", 0.4103, 0.2046, 0.6361], ["C", "4a", 0.4371, 0.2888, 0.6278], ["C", "4a", 0.4621, 0.0405, 0.0159], ["C", "4a", 0.4652, 0.0231, 0.3755], ["H", "4a", 0.0468, 0.1705, 0.1531], ["H", "4a", 0.0623, 0.2824, 0.4927], ["H", "4a", 0.1407, 0.308, 0.334], ["H", "4a", 0.1757, 0.1538, 0.8307], ["H", "4a", 0.2006, 0.0435, 0.7128], ["H", "4a", 0.2852, 0.308, 0.0721], ["H", "4a", 0.3026, 0.4788, 0.7057], ["H", "4a", 0.4298, 0.0924, 0.06], ["H", "4a", 0.4232, 0.4453, 0.4583], ["H", "4a", 0.446, 0.0247, 0.2963], ["O", "4a", 0.0569, 0.0221, 0.0971], ["O", "4a", 0.2485, 0.4185, 0.2895], ["O", "4a", 0.2535, 0.2167, 0.9631], ["O", "4a", 0.2994, 0.3252, 0.5686], ["O", "4a", 0.4197, 0.0496, 0.9167], ["Br", "4a", 0.0161, 0.1216, 0.3531], ["Br", "4a", 0.4305, 0.1943, 0.2276]], "relaxed_in": "r²SCAN+rVV10", "starting_structure": "a measured one from the Crystallography Open Database"}, "ground_state": {"method": "r²SCAN+rVV10", "program": "dft", "energy_above_hull_meV_per_atom": 397, "magnetic_order": "none"}, "notes_on_the_results": {"notes": ["By Löwdin's projections, Br1's p orbital along the axis of Vzz holds 1.17 electrons, and the two across it 1.94 each on average; Br2's p orbital along the axis of Vzz holds 1.18 electrons, and the two across it 1.94 each on average. These counts move charge from anions to cations, so they compare only between sites with like neighbours, and to about 0.03 electron. In our tests such counts followed large changes of a gradient, but not always those of about 10%.", "Where the asymmetry is near 1, Vzz's sign and axis say little.", "The remaining notes are on the crystal's structure and ground state.", "Its volume ends 6% smaller than in the measured structure from which it began. The calculation leaves out thermal and zero-point expansion."]}, "run_times": {"this_property": ["r²SCAN+rVV10 single point with electric field gradients (74 atoms, 60 k-points): 68 s on 16 vCPUs (Intel Xeon).", "r²SCAN+rVV10 single point (74 atoms, 60 k-points): 40 s on 16 vCPUs (AMD EPYC).", "Together these used 29 vCPU-minutes."]}}